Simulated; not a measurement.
{"formula": "YSc5", "space_group": "R32", "property": "relaxed structure and formation energy", "method": {"name": "r²SCAN", "program": "dft", "known_error": "On alloys and other crystals with few anions or none in our tests, it missed measured formation enthalpies by 0.05 eV per atom and volumes by 1.5% on average. Its competing phases and elements may have used any of our builds. Put on one zero, their energies agreed within 0.13 meV per atom in nine of ten, but about one magnetic run in fifty ended in another state."}, "notes": ["A learned potential took the relaxation's first steps, and DFT finished it. No distortion of lower symmetry was looked for, except any that an order of spins or orbitals brings, so the crystal may be unstable against one.", "The hull is built from a list of measured and predicted phases of these elements, in the same method. Most of those were relaxed by a learned potential and then loosely by DFT, which in a few left the potential's cell as it was.", "In our tests the cohesive energies of 22 transition metals missed by 0.4 eV per atom on average, and a compound carries its elements' errors in proportion.", "The states at the Fermi level are averaged over about 0.1 eV.", "A label such as Sc1 counts that element's sites, in the structure's order.", "The formation energy is relative to hcp Y (ferromagnetic in r²SCAN, unlike the real metal; the moments lower that metal by about 40 meV per Y atom) and hcp Sc (ferromagnetic in r²SCAN, unlike the real metal; the moments lower that metal by about 40 meV per Sc atom).", "r²SCAN can give a metal moments that are too large, or that the real one lacks, and can choose the wrong order."], "values": {"formation_energy_eV_per_atom": 0.028, "energy_above_hull_meV_per_atom": 28, "cohesive_energy_eV_per_atom": 4.02, "band_gap_eV": 0.0, "states_at_fermi_level_per_eV_per_atom": 0.84, "unenhanced_sommerfeld_coefficient_mJ_per_K2_per_mol_of_atoms": 1.98, "density_g_per_cm3": 3.29, "volume_Å3_per_atom": 26.36, "magnetic_order": "ferromagnetic", "kind_of_order_is_decided_in_this_method": true, "net_moment_μB_per_formula_unit": 4.08, "dimensions_of_bonding": 3, "is_polar": false, "nearest_neighbours_Å": {"Sc–Sc": 3.28, "Y–Sc": 3.34}, "neighbours": {"Y": "12 Sc (6 at 3.34 and 6 at 3.35 Å) [anticuboctahedron]", "Sc1": "9 Sc (3 at 3.32, 3 at 3.33 and 3 at 3.35 Å) and 3 Y at 3.35 Å [anticuboctahedron]", "Sc2": "10 Sc at 3.28 to 3.39 Å and 2 Y at 3.34 Å [anticuboctahedron]"}, "lowest_mixture_of_other_formulas": [{"formula": "Sc", "share_of_atoms": 0.833}, {"formula": "Y", "share_of_atoms": 0.167}], "energy_above_that_mixture_meV_per_atom": 28}, "structure": {"cell": {"a": 5.803, "c": 16.267}, "sites": [["Y", "3a", 0, 0, 0], ["Sc", "6c", 0, 0, 0.3317], ["Sc", "9e", 0.6741, 0, 0.5]], "relaxed_in": "r²SCAN", "before_relaxation": {"source": "a calculated one from the Alexandria database", "space_group": "R32", "cell": {"a": 5.836, "c": 15.722}, "sites": [["Y", "3a", 0, 0, 0], ["Sc", "6c", 0, 0, 0.332], ["Sc", "9e", 0.6713, 0, 0.5]]}}, "notes_on_the_results": {"notes": ["Another structure of this formula, one from Alexandria in space group Cm, lies 1 meV per atom above the crystal, which counts as a tie, and has nearly the same volume."]}, "run_times": {"relaxation_and_ground_state": ["The learned potential PET-MAD, first guess at the structure, which DFT may not use (6 atoms): 9 s on 4 vCPUs (AMD EPYC).", "r²SCAN single point, 10 runs (6 atoms): from 16 s (6×6×6 k-mesh, light settings) to 1.9 min (675 k-points, spin-polarised) on 4 vCPUs (Intel Xeon), summing to 9.2 min.", "r²SCAN single point, 8 runs (spin-polarised): from 13 s (6 atoms, 6×6×6 k-mesh, light settings) to 2.1 min (24 atoms, 216 k-points) on 16 vCPUs (AMD EPYC), summing to 6.0 min.", "r²SCAN relaxation, 4 runs (spin-polarised): from 18 s (6 atoms, 320 k-points, 4 steps) to 3.9 min (24 atoms, 72 k-points, 6 steps) on 16 vCPUs (AMD EPYC), summing to 10 min.", "r²SCAN single point (6 atoms, 6×6×6 k-mesh, spin-polarised, light settings): 2.8 min on 4 vCPUs (Intel Xeon).", "r²SCAN single point with band energies (6 atoms, 864 k-points, bands at 165 k-points, spin-polarised): 24 s on 16 vCPUs (AMD EPYC).", "Together these used 5.2 vCPU-hours."]}}